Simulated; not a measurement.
{"formula": "Ti2Mn2CoIrSi2", "space_group": "P-4m2", "property": "surface energy and band edges", "of": {"face": "(1 0 0)", "terminations": ["TiMnCoSi, with TiMnIrSi at 2.04 Å beneath it as cut", "TiMnIrSi, with TiMnCoSi at 2.04 Å beneath it as cut"]}, "method": {"name": "r²SCAN on a slab, with HSE06 for the band edges that are marked so", "program": "dft", "known_error": "In our tests on ten faces, ionisation energies were on average 0.4 eV off in HSE06 and 0.8 in r²SCAN, and up to 1.1 and 1.7 too low (MgO), and seven faces' affinities 0.3 and 0.4 eV off on average, and up to 0.9 and 1.2; the surface energy is untested."}, "notes": ["The slab has no spin, so any moment that Mn or Co would take up at the face is left out.", "The band edges given are the crystal's own.", "The surface stress is rough: in our test on one face of a metal, it went from 0.8 to 1.9 N/m with the mesh and the thickness.", "The slab's two sides differ, so its energy and stress are their means, and any pair of numbers is in the order of the terminations.", "The slab is bare and stoichiometric. A learned potential (PET-OMat) chose its cut and starting positions, from which r²SCAN relaxed it, with its middle held. A reconstruction may have been missed.", "The values leave out spin–orbit coupling.", "The remaining notes are on the crystal's structure and ground state.", "r²SCAN puts the magnetic metals Cr, Fe and Co too low in energy beside many of their compounds, so one that has been made can seem unstable, most of all where that element is among its competing phases.", "In an intermetallic compound, boride, carbide or silicide of a transition metal, the gap in r²SCAN can be too wide as well as too narrow."], "caution": "Some of these results are doubtful; see the notes after them.", "structure": {"cell": {"a": 4.088, "c": 5.794}, "sites": [["Ti", "2g", 0, 0.5, 0.2406], ["Mn", "1a", 0, 0, 0], ["Mn", "1c", 0.5, 0.5, 0.5], ["Co", "1b", 0.5, 0.5, 0], ["Ir", "1d", 0, 0, 0.5], ["Si", "2g", 0, 0.5, 0.7555]], "relaxed_in": "r²SCAN", "starting_structure": "a calculated one from the Open Quantum Materials Database", "slab": {"atoms": 40, "thickness_A": 20.4, "surface_cell": {"a": 4.09, "b": 5.79, "gamma": 90.0}}}, "values": {"mean_surface_energy_J_per_m2": 2.7, "ionisation_energy_eV": [4.25, 4.4], "electron_affinity_eV": [4.05, 4.2], "ionisation_energy_hse06_eV": [4.38, 4.62], "electron_affinity_hse06_eV": [3.23, 3.47], "work_function_eV": [4.39, 4.54], "mean_tensile_surface_stress_averaged_over_directions_N_per_m": 3.7, "outer_atoms_move_out_from_slab_middle_A": [{"Ti": 0.08, "Mn": -0.06, "Co": -0.15, "Si": -0.02}, {"Ti": 0.09, "Mn": -0.1, "Ir": -0.05, "Si": -0.03}]}, "ground_state": {"method": "r²SCAN", "program": "dft", "energy_above_hull_meV_per_atom": 94, "magnetic_order": "none"}, "notes_on_the_results": {"notes": ["The slab has no gap, because its faces have states of their own or charge passes between them. Moments or a larger reconstruction could open a gap and lower the energy.", "In the slab's middle the Fermi level lies 0.1 eV under the crystal's gap. In a thick crystal, charge would pass between the face and the inside and bend the bands, so the ionisation energy and the affinity may be too low by about as much.", "The band edges in HSE06 rest on its gap for the crystal, of 1.15 eV. In our tests on eight semiconductors of Ru or Ir, HSE06's gaps were 0.3 eV wider than measured on average, and r²SCAN's were the nearer in six.", "HSE06 was run on a mesh that is coarse for a slab with no gap, so its band edges are less sure.", "The cut breaks 16.9 Ti–Si (2.89 Å), 8.4 Mn–Si (2.49 to 2.52 Å), 8.4 Ti–Mn (2.47 to 2.54 Å), 4.2 Co–Si (2.49 Å), 4.2 Ir–Si (2.52 Å), 4.2 Ti–Co (2.47 Å) and 4.2 Ti–Ir (2.54 Å) bonds per nm², besides 8.4 Mn–Co (2.89 Å) and 8.4 Mn–Ir (2.89 Å) contacts, for the two new faces together."]}, "run_times": {"this_property": ["The learned potential PET-OMat, first guess at the structure, which DFT may not use (8 atoms): 8 s on 4 vCPUs (AMD EPYC).", "The learned potential PET-OMat, screening and relaxations of candidate slabs, 3 runs (at most 128 atoms): from 24 s (1 face) to 5.4 min (13 faces) on 16 vCPUs (AMD EPYC), summing to 6.4 min.", "r²SCAN single point, 14 runs (cell with vacuum): from 17 s (32 atoms, 49 k-points) to 2.8 min (32 atoms, 196 k-points) on 16 vCPUs, summing to 22 min.", "r²SCAN single point, 9 runs: from 19 s (8 atoms, 294 k-points) to 2.4 min (8 atoms, 2,240 k-points) on 4 vCPUs (Intel Xeon), summing to 10 min.", "r²SCAN relaxation in a fixed cell, 9 runs (cell with vacuum): from 26 s (32 atoms, 24 k-points, 6 steps) to 5.3 min (48 atoms, 54 k-points, 5 steps) on 16 vCPUs, summing to 14 min.", "HSE06 single point with band energies (8 atoms, 245 k-points, bands at 3 k-points): 28 s on 16 vCPUs (Intel Xeon).", "r²SCAN single point with band energies (8 atoms, 245 k-points, bands at 1 k-point): 11 s on 4 vCPUs (Intel Xeon).", "HSE06 single point, 3 runs (cell with vacuum): from 47 s (24 atoms, 25 k-points) to 4.5 min (32 atoms, 15 k-points) on 16 vCPUs, summing to 8.3 min.", "Together these used 14 vCPU-hours.", "These runs were for 4 cuts of its faces together."]}}